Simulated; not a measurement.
{"formula": "AuScS2", "space_group": "R3m", "property": "dielectric response", "method": {"name": "r²SCAN perturbation theory, at 0 K", "program": "dft", "known_error": "In our tests against measurements, in r²SCAN, electronic permittivities over 5, in transition metals' compounds, were typically 16% too high (12 crystals)."}, "notes": ["In our tests on crystals that have gaps under 1.5 eV and no Pb or Bi, the electronic permittivity was up to 40% off.", "The indices and the reflectance, at normal incidence, hold well below the gap and above the vibrations, and the polarisability is by Clausius and Mossotti's relation. A single permittivity is a mean over directions, and the single index and the reflectance follow from the mean electronic permittivity. The principal indices are listed lowest first, and the birefringence is their spread.", "Tensors have x along a and y in the plane of a and b, and a Born tensor is that of the atom at its site's listed position, with a row for each direction of the field. An element's sites are numbered in the structure's order.", "The listed frequencies are harmonic, at Γ and transverse, with each degenerate set given once, and a negative one is imaginary. Stability away from Γ wasn't calculated.", "The values leave out spin–orbit coupling."], "caution": "The crystal's structure or ground state is in some doubt; see the notes after the results.", "structure": {"cell": {"a": 3.737, "c": 20.407}, "sites": [["Au", "3a", 0, 0, 0], ["Sc", "3a", 0, 0, 0.1524], ["S", "3a", 0, 0, 0.4129], ["S", "3a", 0, 0, 0.886]], "relaxed_in": "r²SCAN", "starting_structure": "a guess, made by putting other elements into another crystal's structure, and relaxing or resizing it with learned potentials"}, "values": {"static_permittivity": null, "electronic_permittivity": 9.89, "ionic_permittivity": null, "refractive_index": 3.14, "principal_refractive_indices": [3.017, 3.017, 3.385], "birefringence": 0.368, "reflectance_below_the_gap": 0.268, "electronic_polarisability_Å3_per_formula_unit": 14.7, "static_permittivity_tensor": null, "electronic_permittivity_tensor": [[9.1, 0, 0], [0, 9.1, 0], [0, 0, 11.5]], "born_charges_e": [{"site": "Au", "mean": 1.22, "tensor": [[1.44, 0, 0], [0, 1.44, 0], [0, 0, 0.8]]}, {"site": "Sc", "mean": 4.04, "tensor": [[4.39, 0, 0], [0, 4.39, 0], [0, 0, 3.33]]}, {"site": "S1", "mean": -2.97, "tensor": [[-3.3, 0, 0], [0, -3.3, 0], [0, 0, -2.29]]}, {"site": "S2", "mean": -2.29, "tensor": [[-2.52, 0, 0], [0, -2.52, 0], [0, 0, -1.83]]}], "infrared_active_frequencies_cm-1": [-78, 162, 188, 238, 301, 394], "permittivity_that_each_adds": null, "other_optical_frequencies_cm-1": [], "highest_polar_longitudinal_frequency_cm-1": 412}, "ground_state": {"method": "r²SCAN", "program": "dft", "energy_above_hull_meV_per_atom": 162, "magnetic_order": "none"}, "notes_on_the_results": {"notes": ["The static permittivity is too unsure to count as a result. A vibration at Γ is imaginary, at 78i cm⁻¹, so in r²SCAN the crystal would distort, unless zero-point motion or heat holds it. The ions' response holds only at a minimum. Moving the atoms along the vibration at 78i cm⁻¹ would lower the space group to Cm, or further, depending on how its components are combined. From the electrons and the real vibrations alone, the static permittivity would be 21.2 in the plane of a and b and 14.4 along c, with a mean of 18.9. That leaves out a polar vibration that came out imaginary or at zero, so a real crystal's value may be far higher for a field along that vibration's dipole.", "The lowest optical vibration's kinetic energy is 44% S, 35% Au and 20% Sc, and the highest one's 80% S and 18% Sc.", "By site, the lowest vibration's kinetic energy is 35% Au, 26% S1, 20% Sc and 18% S2.", "The remaining notes are on the crystal's structure and ground state.", "Learned potentials relaxed some other structures of this formula and put them higher, and DFT didn't calculate them, so one may still be lower.", "At its size, the gap in r²SCAN is typically 20 to 40% too narrow, by our tests, and can be under half the real one."]}, "run_times": {"this_property": ["r²SCAN DFPT Γ-point phonons, permittivity and Born charges with their ground state (4 atoms, 196 k-points, further k-points of its own for the field's response): 56 s on 4 vCPUs (Intel Xeon)."]}}